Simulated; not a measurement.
{"formula": "NaAgV2O4F4", "space_group": "P2/c", "property": "band gap under pressure", "method": {"name": "r²SCAN, from cells of slightly less and more volume with the shape and atoms relaxed, at 0 K", "program": "dft", "known_error": "In our tests of r²SCAN on nine mostly stiff crystals without moments, the gap's dE/d ln V was on average 1.0 eV from the measured one and its dE/dP 7 meV per GPa, though a soft crystal's error per GPa can be many times that."}, "notes": ["The remaining notes are on the crystal's structure and ground state.", "r²SCAN puts Cu's and Ag's filled d levels too high, so such a compound's gap is typically 0.8 to 1.5 eV too narrow, and can close."], "caution": "Some of these results are doubtful; see the notes after them.", "structure": {"cell": {"a": 10.233, "b": 5.845, "c": 4.943, "beta": 88.66}, "sites": [["Na", "2e", 0, 0.1749, 0.25], ["Ag", "2f", 0.5, 0.1764, 0.25], ["V", "4g", 0.263, 0.3395, 0.7542], ["O", "4g", 0.3369, 0.4037, 0.063], ["O", "4g", 0.3609, 0.1503, 0.6248], ["F", "4g", 0.1319, 0.1496, 0.8796], ["F", "4g", 0.1411, 0.3945, 0.4647]], "relaxed_in": "r²SCAN", "starting_structure": "a measured one from the Crystallography Open Database"}, "values": {"gap_slope_with_pressure_meV_per_GPa": null, "gap_slope_with_log_volume_eV": null, "least_direct_gap_slope_with_log_volume_eV": null, "hydrostatic_bulk_modulus_GPa": 58.5}, "ground_state": {"method": "r²SCAN", "program": "dft", "energy_above_hull_meV_per_atom": 0, "band_gap_eV": 1.98, "magnetic_order": "none"}, "notes_on_the_results": {"notes": ["With 2% less and more volume (steps of 0.02 in ln V), and the shape and atoms relaxed, the pressure changes by +1.26 and −1.08 GPa, which is a bulk modulus of 58.5 GPa. Each 1% of volume changes a by 0.30%, b by 0.56% and c by 0.14%, and the angles too.", "The r²SCAN gap changes by −53 meV when squeezed and by +31 meV when stretched. Those make no single slope. The squeezed side alone gives a dE/d ln V of 2.63 eV and the stretched side 1.57, and neither counts as a result.", "The least direct gap changes by −55 meV when squeezed and by +45 meV when stretched. Those make no single slope. The squeezed side alone gives a dE/d ln V of 2.74 eV and the stretched side 2.24, and neither counts as a result."]}, "run_times": {"this_property": ["r²SCAN relaxation in a fixed cell, 9 runs (24 atoms, 140 k-points): from 20 s (5 steps) to 54 s (6 steps) on 16 vCPUs, summing to 5.5 min.", "r²SCAN single point with band energies, 3 runs (24 atoms, 36 k-points): from 7 s (bands at 30 k-points) to 12 s (bands at 64 k-points) on 16 vCPUs (AMD EPYC), summing to 28 s.", "Together these used 95 vCPU-minutes."]}}